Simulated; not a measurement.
{"formula": "Sc3NiPt2Sn3", "space_group": "P-62m", "property": "electric field gradients and quadrupole couplings", "method": {"name": "r²SCAN", "program": "our DFT code", "known_error": "These runs use's own PAW data, which differ from the ground state's."}, "notes": ["The gradients are for atoms at rest. Vzz is the tensor's principal value of largest size. A coupling is the size of eQVzz/h, for the isotope's tabulated quadrupole moment Q (Stone, IAEA, INDC(NDS)-0833, 2021).", "Spin–orbit coupling is left out, which can move the gradients at and beside Pt and Sn. In our tests it moved some heavy elements' by next to nothing, and Bi's in Bi₂Se₃ by over half.", "We haven't compared a gradient at Pt with measurement, so the known error doesn't cover it."], "caution": "Some of these results are doubtful; see the notes after them.", "structure": {"cell": {"a": 7.379, "c": 3.565}, "sites": [["Sc", "3f", 0.3952, 0, 0], ["Ni", "1a", 0, 0, 0], ["Pt", "2d", "1/3", "2/3", 0.5], ["Sn", "3g", 0.7398, 0, 0.5]], "relaxed_in": "r²SCAN", "starting_structure": "a guess, made by putting other elements into another crystal's structure, and relaxing or resizing it with learned potentials"}, "values": {"sites": {"Sc": {"Vzz_1e21_V_per_m2": -2.09, "asymmetry": 0.97, "isotope": "45Sc", "quadrupole_coupling_size_MHz": 11.1, "highest_NQR_line_MHz": 2.14}, "Ni": {"Vzz_1e21_V_per_m2": 3.05, "asymmetry": 0.0, "isotope": "61Ni", "quadrupole_coupling_size_MHz": 12.0, "highest_NQR_line_MHz": 5.98}, "Pt": {"Vzz_1e21_V_per_m2": 20.8, "asymmetry": 0.0, "Vzz_axis": "along c"}, "Sn": {"Vzz_1e21_V_per_m2": -6.44, "asymmetry": 0.7}}}, "ground_state": {"method": "r²SCAN", "program": "our DFT code", "energy_above_hull_meV_per_atom": 0, "magnetic_order": "none"}, "notes_on_the_results": {"notes": ["By Löwdin's projections in our DFT code, Pt's d orbitals hold 9.05 electrons, and dxy + dx²−y² − (dxz + dyz)/2 − dz² is −0.05, with z along the axis of Vzz. These counts move charge from anions to cations, so they compare only between sites with like neighbours, and to about 0.03 electron. A positive imbalance makes Vzz more positive, but uneven p orbitals, which aren't counted, often outweigh it.", "The gradient at Pt is what is left of large parts that cancel.", "The gradient at Ni is less sure than the known error says. In our repeats of gradients over 0.3 × 10²¹ V/m² that passed our other checks, our DFT code's and VASP's sizes differed by over a quarter at 17 of 48 sites of Ni, against 4% of the sites of most other elements.", "At Sc, Ni and Sn, a coarser mesh of k-points may change the gradient by up to a quarter, or by 0.04 × 10²¹ V/m² where it is small.", "Where the asymmetry is near 1, Vzz's sign and axis say little."]}, "run_times": {"this_property": ["Our DFT code, r²SCAN single point with electric field gradients (9 atoms, 2,783 k-points): 2.9 min on 4 vCPUs (Intel Xeon).", "Our DFT code, r²SCAN single point with electric field gradients on a coarser k-mesh as a check (9 atoms, 1,458 k-points): 2.1 min on 4 vCPUs (Intel Xeon).", "Our DFT code, r²SCAN single point (9 atoms, 686 k-points): 40 s on 4 vCPUs (AMD EPYC).", "Together these used 23 vCPU-minutes."]}}